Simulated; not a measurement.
{"formula": "BaLa2ZnS5", "space_group": "I4/mcm", "property": "electronic permittivity and Born charges", "method": {"name": "HSE06 perturbation theory, with the ions held, on the structure from r²SCAN", "program": "dft", "known_error": "In our tests of HSE06 on 19 crystals without moments, the electronic permittivity was typically 2% from the measured one, and at worst 35% too low."}, "notes": ["Those differ slightly, which adds to the error of any difference between the runs, and can by itself fail a check.", "The indices and the reflectance, at normal incidence, hold well below the gap and above the vibrations, and the polarisability is by Clausius and Mossotti's relation. A single permittivity is a mean over directions, and the single index and the reflectance follow from the mean electronic permittivity. The principal indices are listed lowest first, and the birefringence is their spread.", "Tensors have x along a and y in the plane of a and b, and a Born tensor is that of the atom at its site's listed position, with a row for each direction of the field. An element's sites are numbered in the structure's order.", "The structure's stability wasn't tested in HSE06.", "The remaining notes are on the crystal's structure and ground state.", "The gap in r²SCAN is typically 20 to 30% too narrow, by our tests."], "caution": "Some of these results are doubtful; see the notes after them.", "structure": {"cell": {"a": 8.009, "c": 13.671}, "sites": [["Ba", "4a", 0, 0, 0.25], ["La", "8h", 0.1632, 0.6632, 0], ["Zn", "4b", 0, 0.5, 0.25], ["S", "4c", 0, 0, 0], ["S", "16l", 0.1495, 0.6495, 0.3633]], "relaxed_in": "r²SCAN", "starting_structure": "a measured one from the Crystallography Open Database"}, "values": {"electronic_permittivity": 5.95, "refractive_index": 2.44, "principal_refractive_indices": [2.414, 2.451, 2.451], "birefringence": 0.037, "reflectance_below_the_gap": 0.175, "electronic_polarisability_Å3_per_formula_unit": 32.6, "electronic_permittivity_tensor": [[6.01, 0, 0], [0, 6.01, 0], [0, 0, 5.83]], "born_charges_e": [{"site": "Ba", "mean": 2.89, "tensor": [[2.69, 0, 0], [0, 2.69, 0], [0, 0, 3.3]]}, {"site": "La", "mean": 4.08, "tensor": [[4.46, 0.19, 0], [0.19, 4.46, 0], [0, 0, 3.34]]}, {"site": "Zn", "mean": 2.1, "tensor": [[1.66, 0, 0], [0, 1.66, 0], [0, 0, 2.99]]}, {"site": "S1", "mean": -2.78, "tensor": [[-3.27, 0.26, 0], [-0.26, -3.27, 0], [0, 0, -1.81]]}, {"site": "S2", "mean": -2.59, "tensor": [[-2.5, -0.29, -0.31], [-0.29, -2.5, -0.31], [-0.27, -0.27, -2.79]]}]}, "ground_state": {"method": "r²SCAN", "program": "dft", "energy_above_hull_meV_per_atom": 0, "magnetic_order": "none"}, "notes_on_the_results": {"notes": ["The field's k-mesh was a little too coarse. So HSE06's response is corrected by two thirds of the change that r²SCAN shows from that mesh to a converged one, since HSE06's electronic permittivity changed by about that share in our tests. Uncorrected, the mean electronic permittivity is 5.87."]}, "run_times": {"this_property": ["HSE06 single point (18 atoms, 16 k-points): 18 s on 16 vCPUs (AMD EPYC).", "HSE06 DFPT permittivity and Born charges with their ground state (18 atoms, 16 k-points): 6.8 min on 32 vCPUs (AMD EPYC).", "r²SCAN DFPT permittivity and Born charges with their ground state (18 atoms, 16 k-points): 50 s on 16 vCPUs (AMD EPYC).", "r²SCAN DFPT permittivity and Born charges with their ground state (18 atoms, 32 k-points, 32-point k-mesh for the density and further k-points of its own for the field's response): 27 s on 16 vCPUs (AMD EPYC).", "Together these used 4.0 vCPU-hours."]}}